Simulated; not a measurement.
{"what": "The least recoil energy that knocks Cl off a surface, as in sputtering and in the ion step of plasma atomic layer etching", "surface": "bare Al(111), then modified (added Cl: 12 in the cell, or 14.5 per nm²)", "kick": "It's given to the Cl atom, along the outward normal.", "series": "Other records change the material, its ending, the modifier, its coverage, the kicked atoms or the angle.", "method": "Born–Oppenheimer molecular dynamics in plane-wave PAW DFT, with r²SCAN in VASP, a cutoff of 400 eV and no dipole correction. It has a shifted 2×2 mesh, Gaussian smearing of 0.2 eV, whose free energy it follows, and the PAW files Al and Cl.", "search": "The kicked atoms are given one common velocity, and the rest start still, at 0 K. Velocity Verlet moves them on VASP's forces, with no thermostat and a time step that keeps each move under about 0.1 Å. As bonds stretch, the electrons are solved again from spin-polarised starts, and a lower state is taken. A trial near the threshold then goes back to about where that state became the lower. The energy that it still gains is added to the outward motion of the kicked atoms and their ligands. A trial ends once the leading atom has turned back, or has come clear, with whatever it carries, by 2.5 Å more than the covalent radii's sum and at least 4 Å, or by 0.8 Å less once it's over the whole slab and pulled by under 0.2 eV/Å. One that does neither in 1.6 ps or 700 steps, or that nears the slab's next image, counts as not leaving. One that is clear counts as leaving if it has energy to spare. That is its kinetic energy along the normal, less the binding that remains and the numerical drift of the total energy, of which a hot molecule, or one with atoms that weren't kicked, is charged only its rise's share. The binding comes from the slab and the fragment calculated apart, each neutral and as it stands. Kicks are tried until one that takes it off and one that doesn't lie within 6%. That assumes that a stronger kick never does less, which can fail where the atom runs into others or can take them with it. Where that seemed likely, a weaker kick was tried too.", "limits": "This is one site and one direction, and counts only the first flight. What leaves is taken to be neutral, and the electrons stay in their lowest state that was found. Their total spin is free to change, which a real flight may be too quick for, and would then cost more. There are no vibrations, which would spread the threshold, and no spin–orbit coupling, which would lower it for a heavy open-shell atom. It isn't the ion energy at which sputtering begins, since an ion passes on only part of its energy, and that has to be turned outwards.", "check_against_measurements": "Three thresholds in r²SCAN were checked against electron-beam damage. A threshold's largest part is the energy to free an atom, which was checked by 24 elements' cohesive energies, without zero-point or spin–orbit terms. In r²SCAN those are a mean of 0.36 eV (6%) off, and the differences between elements 0.51 eV (25%), of which 94% have the right sign. The three thresholds meet the marks that were set beforehand, but those differences miss theirs, of 20%, so a comparison between elemental solids is rough. Its bonds to other elements weren't checked.", "slab": "Al₆₀Cl₁₂, over 83 Å². The slab was cut from the bulk crystal, with 5 atomic layers. The lowest 2 are held at the bulk's places. The modified layer is the lowest, in r²SCAN+rVV10 in our DFT code, of those that learned potentials proposed after 18,226 trial structures. A plasma leaves a layer that is less ordered, and often thicker. Its lattice is r²SCAN+rVV10's, from our DFT code. Its free atoms were relaxed in r²SCAN in VASP, to a largest force of 0.03 eV/Å.", "threshold_in_r²SCAN": {"eV": 4.14, "between_eV": [4.138, 4.307], "found": "where the spare energy vanishes, by interpolation", "the_Cl_leaves_just_above_it_as": "Cl₃Al"}, "the_kicked_atoms": {"about": "In r²SCAN, before the kick. Bonds are judged by distance, up to 1.25 times the covalent radii's sum, but none is counted between a compound's cations, and only one for an H on a non-metal. Bader's charges scatter by about 0.1 e between like atoms.", "kicked_mass_Da": 35.5, "depth_of_the_Cl_under_the_highest_atom_Å": 0.0, "bonds_to_the_rest_Å": {"Cl–Al": [2.08]}, "Bader_charges_e": {"the_kicked_Cl": -0.8, "mean_of_the_atoms_that_hold_it": {"Al": 2.37}}}, "frozen_removal_energy": {"about": "The energy to take the kicked atoms far away with every atom frozen, theirs and the slab's, as single points on the r²SCAN structure. The slab and the free atoms are each neutral, and each the lowest that a few starting spins led to. The other methods start from r²SCAN's electronic states, and only rVV10 has long-range dispersion. Nothing relaxes, so it's more than a desorption energy.", "eV": {"r²SCAN": 5.01, "r²SCAN+rVV10": 5.12, "PBEsol": 5.1, "RPBE": 4.63}, "the_methods": "agree that it costs energy", "spread_eV": 0.48, "spread_%_of_r²SCAN's": 9.7, "moments_in_r²SCAN_μB": {"free Cl": 1, "the slab that is left": 0.81}, "note": "The slab that is left has 0.8 μB in PBEsol and 0.8 μB in RPBE."}, "trials_in_r²SCAN": [{"kick_eV": 3.124, "outcome": "the Cl turned back", "after_fs": 550, "steps_calculated": 146, "highest_rise_Å": 3.44, "drift_of_the_total_energy_%_of_the_kick": -4.9}, {"kick_eV": 3.668, "outcome": "the Cl turned back", "after_fs": 703, "steps_calculated": 188, "highest_rise_Å": 3.66, "drift_of_the_total_energy_%_of_the_kick": -3.1}, {"kick_eV": 3.975, "outcome": "Cl₃Al comes clear, but would fall back", "after_fs": 691, "steps_calculated": 187, "highest_rise_Å": 3.78, "binding_that_remains_eV": 0.12, "spare_eV": -0.02, "drift_of_the_total_energy_%_of_the_kick": -3.8}, {"kick_eV": 4.138, "outcome": "Cl₃Al comes clear, but would fall back", "after_fs": 540, "steps_calculated": 150, "highest_rise_Å": 3.88, "kinetic_energy_along_the_normal_eV": 0.15, "binding_that_remains_eV": 0.19, "spare_eV": -0.01, "drift_of_the_total_energy_%_of_the_kick": -2.3}, {"kick_eV": 4.307, "outcome": "Cl₃Al leaves", "after_fs": 421, "steps_calculated": 121, "highest_rise_Å": 4.0, "kinetic_energy_along_the_normal_eV": 0.49, "binding_that_remains_eV": 0.01, "spare_eV": 0.5, "drift_of_the_total_energy_%_of_the_kick": -1.9}, {"kick_eV": 5.336, "outcome": "Cl₃Al leaves", "after_fs": 334, "steps_calculated": 109, "highest_rise_Å": 4.57, "kinetic_energy_along_the_normal_eV": 1.34, "binding_that_remains_eV": 0.17, "spare_eV": 1.21, "drift_of_the_total_energy_%_of_the_kick": -1.8}, {"kick_eV": 5.939, "outcome": "Cl₃Al leaves", "after_fs": 344, "steps_calculated": 119, "highest_rise_Å": 5.01, "kinetic_energy_along_the_normal_eV": 1.63, "binding_that_remains_eV": 0.19, "spare_eV": 1.49, "drift_of_the_total_energy_%_of_the_kick": -1.5}, {"kick_eV": 6.987, "outcome": "Cl comes clear, but would fall back", "after_fs": 150, "steps_calculated": 55, "highest_rise_Å": 4.09, "kinetic_energy_along_the_normal_eV": 0.16, "binding_that_remains_eV": 0.81, "spare_eV": -0.59, "gained_by_changes_of_spin_state_eV": 0.02, "drift_of_the_total_energy_%_of_the_kick": -0.9}, {"kick_eV": 7.371, "outcome": "Cl leaves", "after_fs": 117, "steps_calculated": 50, "highest_rise_Å": 4.19, "kinetic_energy_along_the_normal_eV": 0.85, "binding_that_remains_eV": 0.63, "spare_eV": 0.24, "gained_by_changes_of_spin_state_eV": 0.02, "drift_of_the_total_energy_%_of_the_kick": -0.4}], "the_slowest_flight_that_left": {"about": "In r²SCAN, after the kick of 4.307 eV. The rise, the kinetic energy and the pull are along the normal, for the centre of mass of the kicked atoms with any ligands that hung on them, less any that have broken away. Their moment is that within the PAW spheres, which hold only part of it.", "columns": ["fs", "rise_Å", "kinetic_energy_eV", "the_cell's_potential_energy_eV", "pull_back_eV_per_Å", "moment_μB"], "rows": [[10.69, 0.5, 3.57, 0.65, 2.38, 0.0], [23.99, 1.03, 2.19, 1.64, 2.78, 0.0], [41.52, 1.51, 0.79, 2.38, 2.95, 0.0], [165.02, 2.0, 0.26, 2.29, -0.73, 0.0], [212.95, 2.56, 0.88, 1.79, -4.65, 0.0], [229.14, 3.01, 1.54, 1.36, 1.21, 0.0], [254.03, 3.55, 0.28, 2.48, 2.86, 0.0], [347.09, 4.0, 0.0, 2.56, 2.06, 0.0]], "hardest_pull_eV_per_Å": 3.14, "at_a_rise_of_Å": 1.76, "as_Cl₃Al_comes_clear": {"angle_from_the_normal_deg": 17, "kinetic_energy_of_its_sideways_motion_eV": 0.05, "kinetic_energy_of_its_rotation_and_vibration_eV": 0.77, "kinetic_energy_of_the_slab_eV": 0.47, "largest_move_of_an_atom_of_the_slab_Å": 0.45}}, "least_energy_of_a_particle_that_could_give_the_kick": {"about": "By the kinematics of one elastic head-on collision, from the r²SCAN threshold. They hold only for one direct hit from behind the atom, as by an electron that has crossed a thin foil, and aren't thresholds for a plasma's ions.", "an_ion_eV": {"He": 11.4, "Ne": 4.48, "Ar": 4.16, "Kr": 4.95, "Xe": 6.18}, "an_electron_keV": 63.0}, "tests_of_the_method": {"The frozen removal energy in r²SCAN on a shifted 4×4 mesh": {"eV": 5.04, "difference_eV": 0.03, "difference_%": 0.7}}, "structure": {"about": "In Å, with atoms counted from 0.", "cell": [[9.77, 0.0, 0.0], [-4.885, 8.461, 0.0], [0.0, 0.0, 28.9]], "symbols": ["Al", "Al", "Al", "Al", "Al", "Al", "Al", "Al", "Al", "Al", "Al", "Al", "Al", "Al", "Al", "Al", "Al", "Al", "Al", "Al", "Al", "Al", "Al", "Al", "Al", "Al", "Al", "Al", "Al", "Al", "Al", "Al", "Al", "Al", "Al", "Al", "Al", "Al", "Al", "Al", "Al", "Al", "Al", "Al", "Al", "Al", "Al", "Al", "Al", "Al", "Al", "Al", "Al", "Al", "Al", "Al", "Al", "Al", "Al", "Cl", "Cl", "Cl", "Cl", "Al", "Cl", "Cl", "Cl", "Cl", "Cl", "Cl", "Cl", "Cl"], "positions": [[-1.628, 2.82, 2.0], [-1.628, 5.64, 2.0], [-4.071, 7.051, 2.0], [0.814, 1.41, 2.0], [0.814, 4.23, 2.0], [3.256, 0.0, 2.0], [3.256, 2.82, 2.0], [3.256, 5.64, 2.0], [0.814, 7.051, 2.0], [5.699, 1.41, 2.0], [5.699, 4.23, 2.0], [8.141, 0.0, 2.0], [-0.814, 1.41, 4.303], [-0.814, 4.23, 4.303], [-3.256, 5.64, 4.303], [1.628, 0.0, 4.303], [1.628, 2.82, 4.303], [-0.814, 7.051, 4.303], [4.071, 1.41, 4.303], [4.071, 4.23, 4.303], [1.628, 5.64, 4.303], [6.513, 0.0, 4.303], [6.513, 2.82, 4.303], [4.071, 7.051, 4.303], [-0.028, -0.007, 6.624], [0.004, 2.817, 6.677], [-2.435, 4.213, 6.667], [-2.428, 7.019, 6.627], [2.44, 1.413, 6.673], [0.008, 5.627, 6.694], [4.879, -0.025, 6.683], [4.867, 2.793, 6.647], [2.439, 4.219, 6.684], [2.449, 7.026, 6.715], [7.324, 1.375, 6.629], [4.847, 5.614, 6.653], [-4.064, 7.064, 8.904], [0.784, 1.398, 8.993], [-1.65, 2.788, 8.984], [-1.575, 5.645, 9.01], [3.264, 0.038, 8.942], [0.873, 4.252, 9.145], [0.826, 7.065, 9.125], [5.712, 1.394, 8.981], [3.244, 2.843, 9.106], [3.253, 5.65, 9.157], [8.098, -0.011, 9.082], [5.66, 4.21, 8.978], [-5.637, 7.075, 11.267], [-0.839, 1.392, 11.444], [-0.786, 4.151, 11.336], [-3.276, 5.643, 11.118], [-3.263, 8.4, 11.443], [1.884, 3.431, 15.906], [-0.876, 7.11, 11.268], [4.136, 1.351, 11.297], [1.599, 2.66, 11.36], [5.609, 2.591, 15.663], [6.473, 2.895, 11.331], [6.084, 3.961, 14.056], [4.873, 0.786, 14.849], [2.322, 3.252, 13.742], [-0.181, 5.742, 12.974], [4.44, 7.976, 14.777], [3.888, 7.389, 16.679], [6.489, 7.791, 14.162], [7.095, 2.473, 17.119], [1.176, 1.657, 16.756], [0.819, 5.178, 16.287], [3.738, 9.893, 14.017], [3.951, 3.709, 16.747], [3.303, 6.603, 13.386]], "held_atoms": [0, 1, 2, 3, 4, 5, 6, 7, 8, 9, 10, 11, 12, 13, 14, 15, 16, 17, 18, 19, 20, 21, 22, 23], "kicked_atoms": [66], "direction_of_the_kick": [0, 0, 1], "moves_of_over_0.2_Å_by_the_end_of_the_trial_at_4.307_eV": {"Al 53": [0.24, 0.34, 0.08], "Al 57": [0.26, -0.54, 4.63], "Cl 59": [1.05, -0.24, 6.1], "Cl 60": [0.45, 0.05, 3.75], "Cl 62": [0.18, 0.01, -0.11], "Al 63": [0.11, 0.16, 0.11], "Cl 64": [0.16, 0.2, 0.12], "Cl 65": [0.09, 0.44, -0.09], "Cl 66": [-3.24, 0.08, 3.82], "Cl 67": [0.36, 0.17, -0.17], "Cl 68": [0.03, 0.32, -0.18], "Cl 69": [-0.14, 0.06, 0.19], "Cl 70": [0.23, 0.09, -0.15], "Cl 71": [0.22, -0.02, 0.22]}}, "run_times": ["r²SCAN relaxation in VASP (72 atoms): 2,020 s on 32 vCPUs (AMD EPYC).", "single point in VASP (r²SCAN), 11 runs (68 to 72 atoms): 135 to 1,257 s each on 32 vCPUs (AMD EPYC, Intel Xeon).", "single points of a free atom or molecule in VASP, in several spin states (r²SCAN), 6 runs (1 to 4 atoms): 31 to 447 s each on 16 vCPUs (AMD EPYC, Intel Xeon).", "a leg of a r²SCAN trajectory in VASP, 12 runs (72 atoms): 1,396 to 9,146 s each on 32 vCPUs (AMD EPYC, Intel Xeon).", "single points in VASP (r²SCAN, r²SCAN+rVV10, PBEsol, RPBE), 2 runs (71 to 72 atoms): 346 to 853 s each on 32 vCPUs (AMD EPYC).", "single points of a free atom or molecule in VASP, in several spin states (r²SCAN, r²SCAN+rVV10, PBEsol, RPBE) (1 atoms): 41 s on 16 vCPUs (AMD EPYC).", "r²SCAN single point in VASP, with Bader's charges by critic2 (72 atoms): 189 s on 32 vCPUs (Intel Xeon)."]}